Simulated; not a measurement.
{"material": "amorphous SiO₂/largely crystalline HfO₂ with an oxide layer of 75% Ti and 25% C", "family": "dipole layers between amorphous silica and largely crystalline hafnia", "design": {"dopant": "Ti", "codopant": "C", "share": 25}, "added_cations_1e14_per_cm2": {"C": 1.81, "Ti": 5.44}, "method": "Learned potentials made this structure. NEP89 quenched the two films, and PET-MAD relaxed them, and then, with every mass set to 25 u, melted the middle of the stack at 5000 K, held it at 3200 K for 4.5 ps, cooled it to 1400 K in 9 ps and then to 100 K, and relaxed it. r²SCAN at 500 eV (PAW, Γ point, dipole correction) then relaxed it for up to 12 steps, towards 0.12 eV/Å. Atoms tagged 0 stayed where the potentials put them, and those tagged 2 moved as one body. The undoped stacks' and crystalline oxides' values were calculated beforehand in the DFT code, with the same PAW files. A threshold shift is the vacuum step of a blank, which is the same stack with a layer of HfO₂, less this stack's. In trials with C alone, no chain of bonds joined the silica to the hafnia in 12 of 16 cells. The shift of such a cell is that of two separate faces with the oxide between them, and not of a bonded gate stack. About half of the carbon was free CO₂.", "check_against_measurements": "This method missed its check: for six elements, differences between mean shifts were 0.32 V off, where 0.25 was allowed and predicting no change gives 0.44. That supports a large change's direction, and not its size. The other quantities are unchecked. No measured shift was compared for C. Measured with Ti alone, in other stacks: about +0.25 V for 1 nm of its oxide (Maeng et al., Applied Physics Letters 96, 082905, 2010).", "limits": "There is no silicon channel, gate metal or fixed charge, and the layer was put at the interface by hand. The potentials have no explicit long-range electrostatics. PET-MAD's energies favour large dipoles more than r²SCAN's do, so it probably exaggerates differences between layers. The slab's free faces can set its gap. The melt's height is fixed by an assumed volume for each oxide, which the added thickness mostly repeats.", "note": "This is one small glass. Its step scatters from glass to glass by 0.6 to 1.2 V, depending on the layer, so only the mean of many is a prediction. A state's shares are as the DFT code divides it among the atoms, and another division would give other shares.", "zero_of_the_shifts": "The blank only adds HfO₂ to HfO₂, which should shift nothing, yet its vacuum step lies 0.26 ± 0.05 V from that of the stack with no layer, for an unknown cause. So the zero of these shifts is unsure by about that much, and those from the blank were mostly more negative than the measured ones. This layer's mean shift is negative from the blank and positive from the stack with no layer, so the calculation doesn't show which way it moves a threshold.", "threshold_shift_of_all_cells_V": {"mean": -0.143, "standard_error": 0.059, "cells": 124, "mean_from_the_stack_with_no_layer": 0.131}, "r2SCAN": {"vacuum_step_hafnia_less_silica_eV": -1.958, "slab_gap_eV": 3.182, "highest_filled_state_shares": {"O": 0.95, "Si": 0.0, "Hf": 0.01, "Ti": 0.01, "C": 0.02}, "lowest_empty_state_shares": {"O": 0.19, "Si": 0.0, "Hf": 0.04, "Ti": 0.76, "C": 0.0}, "threshold_shift_V": 0.129, "largest_force_left_eV_per_angstrom": 0.07, "dopants": {"C": {"effective_coordination_number": 2.36, "oxygen_bond_angstrom": 1.218, "share_of_its_oxygens_on_Si": 0.0, "share_of_its_oxygens_on_Hf": 0.4}, "Ti": {"effective_coordination_number": 4.18, "oxygen_bond_angstrom": 1.862, "share_of_its_oxygens_on_Si": 0.25, "share_of_its_oxygens_on_Hf": 0.7}}, "Si_O_Si_bridges": 42, "oxygens_on_one_Si": 12, "O_O_bonds": 0}, "structure_from_the_learned_potentials": {"cell_angstrom": [10.5, 10.5, 29.0], "elements": "O O Si O O Si O O O O Si Si O Si O O Si Si Si O Si O O O Si Si O O O O Si Si O O O O Si O O O O O Si O Si Si O Si O O O O Si O O O O O O O O Si O Si Si Si O O Si O O O O O Hf O O O O O O Hf Hf Hf Hf O Hf Hf O O O O O O O Hf O Hf O O O O O O Hf O Hf Hf O O Hf O Hf O O O O O Hf Hf Hf O O Hf O O O Hf O O O Hf Hf O O Hf O O O O Hf Hf O O Ti O O O O O O O Ti Ti Ti O O O C O O O O O Ti C O Ti", "tags": "100111001101111001110010100101000110100000010100001100010110011111110101211221212111122111112222212112211222112221221111111122221112212212112222111111111111111111111111", "positions_angstrom": [[4.134, 0.747, 18.321], [4.109, 6.675, 7.229], [1.584, 4.051, 7.753], [9.161, 10.232, 12.016], [4.522, 9.63, 14.599], [8.044, 8.114, 16.602], [2.352, 7.379, 5.476], [8.678, 5.124, 7.37], [4.192, 1.308, 10.253], [8.946, 3.716, 9.478], [1.629, 8.667, 6.197], [7.307, 4.376, 12.562], [3.877, 5.347, 13.563], [1.206, 9.287, 9.192], [8.113, 3.108, 11.903], [1.655, 8.47, 7.823], [7.398, 9.168, 8.286], [2.887, 6.262, 12.687], [8.965, 10.281, 10.423], [2.393, 2.633, 11.431], [3.836, 0.393, 6.054], [2.869, 3.189, 7.285], [3.629, 7.6, 12.029], [0.127, 3.354, 7.588], [2.668, 4.054, 10.659], [7.943, 5.652, 6.006], [7.91, 9.407, 5.186], [10.19, 9.724, 9.513], [6.96, 10.434, 7.365], [1.73, 8.443, 10.484], [5.672, 6.67, 7.649], [6.789, 10.482, 5.745], [5.194, 10.15, 5.504], [2.007, 0.208, 9.172], [6.947, 0.333, 14.019], [5.534, 3.272, 6.411], [6.047, 9.98, 15.05], [0.074, 8.82, 5.709], [6.182, 8.06, 8.345], [6.534, 6.389, 6.318], [7.602, 4.289, 5.133], [2.514, 9.981, 5.802], [3.943, 3.288, 6.055], [4.084, 9.279, 9.792], [9.007, 8.393, 5.911], [3.182, 8.854, 11.104], [3.984, 0.674, 7.66], [2.973, 6.073, 6.223], [8.116, 2.613, 7.036], [3.692, 1.853, 5.3], [9.701, 8.285, 16.74], [1.769, 4.189, 9.347], [9.042, 3.619, 7.884], [3.614, 4.779, 5.401], [7.008, 1.477, 5.1], [4.249, 4.262, 10.347], [8.846, 6.849, 5.359], [2.226, 5.322, 11.551], [6.586, 5.158, 11.293], [8.65, 8.45, 7.51], [5.913, 5.393, 8.617], [3.64, 0.249, 9.163], [8.581, 1.289, 10.016], [8.004, 2.737, 10.345], [3.44, 1.378, 11.714], [5.799, 4.51, 9.992], [8.347, 5.188, 13.509], [6.5, 3.046, 9.789], [7.038, 2.917, 5.87], [7.703, 9.439, 9.837], [1.665, 5.462, 6.974], [4.268, 1.852, 13.0], [0.412, 6.027, 23.893], [1.438, 2.769, 19.921], [5.119, 2.681, 18.06], [8.052, 7.768, 21.885], [5.332, 0.772, 22.08], [9.619, 8.26, 13.899], [8.097, 2.516, 23.839], [3.453, 9.567, 20.244], [0.407, 2.527, 23.898], [10.463, 2.467, 18.593], [2.841, 7.735, 19.676], [0.297, 6.42, 17.912], [4.404, 3.494, 14.109], [0.405, 9.529, 23.9], [6.804, 4.267, 23.466], [2.785, 0.99, 19.805], [9.193, 2.317, 20.191], [1.37, 8.236, 18.269], [1.516, 8.761, 15.413], [3.072, 10.254, 11.983], [8.052, 4.265, 21.881], [8.097, 9.513, 23.845], [5.332, 4.272, 22.076], [1.554, 7.778, 23.471], [0.082, 0.775, 22.082], [8.17, 0.662, 19.699], [2.802, 7.784, 21.884], [6.459, 3.924, 18.648], [9.396, 0.767, 18.037], [8.052, 0.764, 21.886], [5.332, 7.776, 22.078], [1.893, 5.519, 16.979], [8.832, 10.092, 13.952], [0.08, 7.777, 22.084], [4.216, 2.523, 22.365], [6.803, 7.768, 23.469], [1.04, 2.787, 16.823], [1.395, 6.032, 19.616], [1.552, 0.777, 23.474], [8.102, 6.012, 23.839], [9.468, 2.522, 22.368], [6.56, 1.254, 18.647], [5.656, 2.521, 23.893], [2.848, 9.529, 23.844], [10.076, 3.014, 14.423], [7.429, 8.893, 17.897], [7.716, 8.048, 19.816], [0.526, 9.975, 17.094], [7.86, 5.082, 17.953], [2.323, 3.296, 14.731], [3.32, 3.665, 18.179], [2.644, 4.432, 19.875], [2.803, 4.275, 21.88], [2.853, 6.027, 23.835], [2.85, 2.53, 23.842], [9.47, 6.021, 22.367], [3.894, 6.05, 20.241], [4.524, 3.207, 16.12], [1.24, 0.569, 18.656], [9.466, 9.524, 22.371], [6.801, 0.767, 23.471], [4.088, 2.59, 20.225], [5.659, 6.021, 23.89], [4.22, 6.024, 22.362], [9.008, 6.668, 19.07], [0.082, 4.272, 22.082], [6.472, 9.664, 20.007], [10.063, 0.369, 15.374], [1.557, 4.275, 23.469], [4.215, 9.525, 22.369], [5.654, 9.52, 23.897], [2.803, 0.781, 21.887], [0.412, 7.404, 14.712], [6.34, 6.668, 18.968], [8.075, 3.97, 16.271], [6.233, 3.798, 13.589], [9.839, 4.439, 18.249], [10.256, 5.905, 15.686], [4.91, 6.098, 17.357], [2.173, 0.506, 16.177], [0.93, 1.964, 14.973], [2.671, 10.097, 14.715], [2.499, 3.92, 16.51], [10.399, 6.589, 9.224], [9.792, 6.039, 11.389], [5.845, 10.494, 16.557], [5.274, 6.87, 18.21], [1.618, 6.808, 13.546], [1.668, 0.789, 13.756], [9.16, 9.446, 20.228], [7.366, 8.846, 15.275], [7.709, 6.564, 16.587], [9.158, 4.512, 14.987], [10.107, 6.304, 10.308], [4.613, 8.033, 18.468], [5.627, 10.109, 18.337]]}, "structure_after_r2SCAN": {"cell_angstrom": [10.5, 10.5, 29.0], "elements": "O O Si O O Si O O O O Si Si O Si O O Si Si Si O Si O O O Si Si O O O O Si Si O O O O Si O O O O O Si O Si Si O Si O O O O Si O O O O O O O O Si O Si Si Si O O Si O O O O O Hf O O O O O O Hf Hf Hf Hf O Hf Hf O O O O O O O Hf O Hf O O O O O O Hf O Hf Hf O O Hf O Hf O O O O O Hf Hf Hf O O Hf O O O Hf O O O Hf Hf O O Hf O O O O Hf Hf O O Ti O O O O O O O Ti Ti Ti O O O C O O O O O Ti C O Ti", "tags": "100111001101111001110010100101000110100000010100001100010110011111110101211221212111122111112222212112211222112221221111111122221112212212112222111111111111111111111111", "positions_angstrom": [[3.996, 1.101, 18.262], [4.109, 6.675, 7.229], [1.584, 4.051, 7.753], [9.14, 10.386, 11.965], [4.405, 9.797, 14.463], [7.905, 8.43, 16.538], [2.352, 7.379, 5.476], [8.678, 5.124, 7.37], [4.134, 1.359, 10.283], [8.919, 3.768, 9.474], [1.629, 8.667, 6.197], [7.247, 4.44, 12.525], [3.826, 5.484, 13.594], [1.189, 9.322, 9.165], [8.099, 3.187, 11.891], [1.655, 8.47, 7.823], [7.398, 9.168, 8.286], [2.834, 6.358, 12.68], [8.95, 10.353, 10.372], [2.332, 2.703, 11.422], [3.836, 0.393, 6.054], [2.869, 3.189, 7.285], [3.598, 7.672, 12.03], [0.127, 3.354, 7.588], [2.631, 4.118, 10.656], [7.943, 5.652, 6.006], [7.91, 9.407, 5.186], [10.178, 9.779, 9.481], [6.96, 10.434, 7.365], [1.699, 8.5, 10.48], [5.672, 6.67, 7.649], [6.789, 10.482, 5.745], [5.194, 10.15, 5.504], [1.993, 0.241, 9.152], [6.832, 0.565, 13.882], [5.534, 3.272, 6.411], [5.914, 10.217, 14.904], [0.074, 8.82, 5.709], [6.182, 8.06, 8.345], [6.534, 6.389, 6.318], [7.602, 4.289, 5.133], [2.514, 9.981, 5.802], [3.943, 3.288, 6.055], [4.069, 9.345, 9.832], [9.007, 8.393, 5.911], [3.138, 8.921, 11.116], [3.984, 0.674, 7.66], [2.973, 6.073, 6.223], [8.116, 2.613, 7.036], [3.692, 1.853, 5.3], [9.551, 8.597, 16.704], [1.748, 4.237, 9.34], [9.042, 3.619, 7.884], [3.614, 4.779, 5.401], [7.008, 1.477, 5.1], [4.213, 4.294, 10.352], [8.846, 6.849, 5.359], [2.202, 5.387, 11.554], [6.532, 5.213, 11.263], [8.65, 8.45, 7.51], [5.913, 5.393, 8.617], [3.622, 0.297, 9.171], [8.541, 1.348, 9.947], [7.98, 2.787, 10.336], [3.359, 1.447, 11.733], [5.761, 4.53, 9.982], [8.208, 5.359, 13.452], [6.464, 3.067, 9.803], [7.038, 2.917, 5.87], [7.701, 9.465, 9.834], [1.665, 5.462, 6.974], [4.135, 1.917, 13.06], [0.167, 6.403, 23.822], [1.266, 3.116, 19.818], [4.962, 3.048, 18.044], [7.807, 8.145, 21.813], [5.087, 1.149, 22.008], [9.514, 8.48, 13.83], [7.852, 2.893, 23.768], [3.233, 9.923, 20.18], [0.162, 2.903, 23.827], [10.295, 2.801, 18.501], [2.655, 8.098, 19.586], [0.102, 6.758, 17.823], [4.347, 3.623, 14.099], [0.16, 9.906, 23.828], [6.56, 4.644, 23.395], [2.611, 1.339, 19.713], [9.009, 2.682, 20.104], [1.221, 8.575, 18.155], [1.395, 9.021, 15.285], [2.976, 10.318, 12.012], [7.808, 4.642, 21.81], [7.852, 9.89, 23.774], [5.087, 4.649, 22.005], [1.309, 8.155, 23.399], [-0.163, 1.151, 22.011], [8.0, 1.028, 19.599], [2.557, 8.16, 21.812], [6.306, 4.275, 18.653], [9.242, 1.113, 17.97], [7.807, 1.141, 21.815], [5.087, 8.152, 22.007], [1.697, 5.839, 16.85], [8.722, 10.316, 13.877], [-0.165, 8.154, 22.012], [3.972, 2.9, 22.294], [6.558, 8.145, 23.398], [0.909, 3.099, 16.744], [1.22, 6.386, 19.503], [1.307, 1.154, 23.402], [7.857, 6.388, 23.768], [9.223, 2.898, 22.297], [6.434, 1.601, 18.455], [5.411, 2.897, 23.822], [2.603, 9.905, 23.773], [9.952, 3.295, 14.403], [7.272, 9.238, 17.809], [7.529, 8.412, 19.742], [0.416, 10.272, 16.982], [7.689, 5.416, 17.914], [2.238, 3.504, 14.668], [3.168, 4.066, 18.092], [2.451, 4.792, 19.796], [2.558, 4.652, 21.809], [2.608, 6.404, 23.763], [2.605, 2.907, 23.771], [9.225, 6.398, 22.296], [3.689, 6.413, 20.176], [4.451, 3.466, 16.097], [1.11, 0.909, 18.522], [9.221, 9.901, 22.3], [6.556, 1.144, 23.4], [3.895, 2.962, 20.149], [5.414, 6.398, 23.819], [3.975, 6.401, 22.291], [8.826, 7.008, 19.029], [-0.163, 4.649, 22.011], [6.297, 10.041, 19.891], [9.931, 0.626, 15.298], [1.312, 4.652, 23.397], [3.97, 9.901, 22.298], [5.41, 9.897, 23.826], [2.558, 1.158, 21.816], [0.326, 7.629, 14.599], [6.157, 7.024, 18.918], [7.912, 4.272, 16.254], [6.174, 3.826, 13.534], [9.692, 4.787, 18.166], [10.069, 6.219, 15.615], [4.739, 6.441, 17.301], [2.062, 0.777, 16.023], [0.835, 2.232, 14.87], [2.554, 10.341, 14.558], [2.337, 4.246, 16.427], [10.39, 6.62, 9.176], [9.745, 6.239, 11.372], [5.647, 10.761, 16.397], [5.093, 7.221, 18.152], [1.545, 6.933, 13.491], [1.495, 1.027, 13.631], [8.964, 9.814, 20.166], [7.254, 9.123, 15.183], [7.546, 6.886, 16.552], [9.016, 4.776, 14.963], [10.074, 6.419, 10.274], [4.43, 8.383, 18.403], [5.493, 10.47, 18.192]]}, "run_times": ["melt and quench of 2 cells with the learned potential PET-MAD, 64 runs (168 atoms): 2,254 to 6,858 s each on 4 vCPUs (AMD EPYC, Intel Xeon).", "r²SCAN relaxation, 124 runs (168 atoms): 97 to 1,110 s each on 16 vCPUs (AMD EPYC, Intel Xeon).", "HSE06 single point, 4 runs (168 atoms): 434 to 783 s each on 16 vCPUs (AMD EPYC, Intel Xeon)."]}